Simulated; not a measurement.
{"fragment": "CHCHCHCHCHCO", "formula": "C6H5O", "face": "Rh(111)", "about": "Part of a network of reactions for the thermal atomic layer deposition of Rh on itself. The slab was cut from the crystal at rev-vdW-DF2's lattice (a = 3.811 Å), and is 6.6 Å thick, with its lowest 50% of atoms held. In rev-vdW-DF2's tests of this slab with Cl, CO and an adatom, a finer k-mesh than the energies' moved an energy of adsorption by up to 0.01 eV (0.6%), a wider cell (where the site was the same) by 0.04 eV (2.1%), and more held layers by 0.06 eV (3.0%), where the percentages are of those energies' mean size. The clean slab has no moment in rev-vdW-DF2, but r²SCAN+rVV10 has a magnetic state that is 3 meV an atom lower, which isn't used.", "method": "Plane-wave PAW DFT. rev-vdW-DF2 made the structures and vibrations, from starts that learned potentials proposed, and r²SCAN+rVV10, optB88-vdW and RPBE are single points on those structures. optB88-vdW is close kin to rev-vdW-DF2, so their agreement shows little, and RPBE has no dispersion, so it binds large fragments too weakly. A star marks what is adsorbed. Each fragment is alone in its cell on a clean face, where a film that grows is crowded and rough. Energies are electronic, with no zero-point energy unless they say so. The slab is Rh64, with its lowest 32 atoms held, in a cell of 1.01 nm² by 22.5 Å, with a dipole correction. Its k-mesh is 2×2 shifted for structures and 3×3 shifted for energies, which are extrapolated from a Gaussian smearing of 0.2 eV. Each energy had a search for lower electronic states. rev-vdW-DF2's also tested for a magnet, and the other methods have spin only where it found one. Free molecules and solids were relaxed in rev-vdW-DF2 too, in cells and meshes of their own, and each method has one cutoff for them and the slab. Atoms count as bonded within 1.22 times the sum of their covalent radii plus 0.1 Å, and hollows of different stacking aren't told apart. Wavenumbers are with the slab held still, so by the reduced mass the stretch of a bond to one of its atoms is too low, by up to about half where that atom is much the lighter.", "search": "The learned potential PET-MAD relaxed 112 starts, which were made by docking it at random sites. It then tried 96 changes to the lowest. Another learned potential relaxed 144 more starts. DFT relaxed 5 of the proposed structures.", "known_errors": ["Against 9 binding energies of H, O and small molecules on Ru, Rh and Ir, derived from measurements, the mean absolute error was 0.33 eV (29% of the mean size) in rev-vdW-DF2, 0.49 (43%) in r²SCAN+rVV10, 0.33 (29%) in optB88-vdW and 0.29 (25%) in RPBE. In rev-vdW-DF2, all of them were too strong. RPBE's error is mostly that of NH₃ and two alkanes, which it binds too weakly or not at all. In rev-vdW-DF2, 7 differences between them of over 0.2 eV (0.61 on average) were 25% off, and 100% had the right sign. So rev-vdW-DF2 missed our pass mark (0.2 eV and 25%, with differences under 50% off and 85% right in sign). Trends between faces are barely tested. No measured case had a halogen, a precursor or a large ligand, or was on Mo or a compound.", "A random 75 early fragments were searched again, about three times as hard and from another seed. In rev-vdW-DF2 that found a state over 0.1 eV lower (3% of a mean formation energy) in 6 of them, by at most 0.8 eV. The larger ones among them had had about 50 to 65 starts on PET-MAD, where later ones have 112."], "first_starts_that_became_something_else_on_PET-MAD": {"cyclo[C(O)CHCHCHCHCH]*": 5, "CHCCHCHCHCO* + H*": 3, "cyclo[C(CO)CHCHCHCH]* + H*": 1, "cyclo[C(O)CH(CH)CHCHCH]*": 1, "others": 4}, "formation_energy_eV": {"reaction": "6 CH4(g) + H2O(g) → CHCHCHCHCHCO* + 10.5 H2(g)", "rev-vdW-DF2": 5.29, "r²SCAN+rVV10": 5.78, "optB88-vdW": 5.41, "RPBE": 7.97, "range": "2.68 eV, 44% of their mean size (0.49 eV without RPBE)", "signs": "agree"}, "in_rev-vdW-DF2": {"bonded": "C to 3 Rh (×2); C to 1 Rh (×4); O to 1 Rh", "bonds_to_the_slab_Å": {"C1–Rh(s)": [2.01, 2.15, 2.36], "C3–Rh(s)": [2.17], "C5–Rh(s)": [2.19], "C7–Rh(s)": [2.17], "C9–Rh(s)": [2.21], "C11–Rh(s)": [2.05, 2.22, 2.45], "O12–Rh(s)": [2.11]}, "own_bonds_Å": {"C1–C3": 1.43, "C3–C5": 1.46, "C5–C7": 1.44, "C7–C9": 1.46, "C9–C11": 1.44, "C11–O12": 1.28}, "bader_charge_e": -0.67, "bader_charges_e": {"C1": -0.26, "C3": -0.06, "C5": -0.06, "C7": -0.06, "C9": -0.06, "C11": 0.58, "O12": -1.01}, "work_function_eV": {"clean": 5.43, "with_it": 4.68}, "d_band_centre_of_the_bonded_atoms_when_clean_eV": -1.77, "largest_move_of_a_slab_atom_Å": 0.18, "wavenumbers_cm-1": "132 141 194 253 322 327 337 361 393 440 482 497 552 574 714 753 791 820 837 860 951 956 1065 1110 1170 1215 1288 1365 1381 1403 1410 2773 2995 3008 3016 3027", "poses_and_their_eV_above_it_on_the_structures_mesh": [["C to 3 Rh (×2); C to 1 Rh (×4); O to 1 Rh", 0.0], ["C to 2 Rh; C to 1 Rh (×4); C to 3 Rh; O to 1 Rh", 0.14], ["C to 2 Rh (×2); C to 1 Rh (×4); O to 1 Rh", 0.22], ["C to 2 Rh; C to 1 Rh (×5)", 0.36], ["C to 2 Rh; C to 1 Rh (×5)", 0.41]], "structure_Å": "C1 0.00 0.00 1.59; H2 0.83 0.55 2.11; C3 -0.40 -1.24 2.17; H4 0.29 -1.74 2.87; C5 -1.77 -1.76 2.18; H6 -1.83 -2.78 2.57; C7 -3.03 -1.06 2.20; H8 -3.86 -1.67 2.58; C9 -3.32 0.36 2.19; H10 -4.13 0.70 2.85; C11 -2.44 1.37 1.69; O12 -2.45 2.60 2.07; Rh(s) -1.15 0.85 0.18; Rh(s) 0.21 -1.55 0.11; Rh(s) 1.56 0.83 0.02; Rh(s) -2.54 -1.60 0.14; Rh(s) -3.88 0.80 0.10; Rh(s) -2.50 3.20 0.05"}, "run_times": ["a search for a fragment's poses with the learned potential PET-MAD (76 atoms): 547 s on 16 vCPUs (AMD EPYC).", "relaxations with a learned potential, and not DFT (76 atoms): 21 s on one shared H100.", "rev-vdW-DF2 relaxation of a slab, 6 runs (64 to 76 atoms): 27 to 152 s each on 16 vCPUs (AMD EPYC, Intel Xeon).", "rev-vdW-DF2 single point on a slab, with a search for lower electronic states, 3 runs (64 to 76 atoms): 21 to 833 s each on 16 vCPUs (AMD EPYC, Intel Xeon).", "r²SCAN+rVV10 single point on a slab, with a search for lower electronic states, 2 runs (64 to 76 atoms): 103 to 155 s each on 16 vCPUs (AMD EPYC).", "optB88-vdW single point on a slab, with a search for lower electronic states, 2 runs (64 to 76 atoms): 43 to 100 s each on 16 vCPUs (AMD EPYC, Intel Xeon).", "RPBE single point on a slab, with a search for lower electronic states, 2 runs (64 to 76 atoms): 26 to 39 s each on 16 vCPUs (AMD EPYC).", "rev-vdW-DF2 force constants of an adsorbate by finite differences in the DFT code, 2 runs (76 atoms): 686 to 784 s each on 16 vCPUs (Intel Xeon)."]}